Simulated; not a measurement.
{"subject": "Segregation of Cl in place of Al to the Σ3 (111)[1-10] symmetric tilt boundary of RhAl (CsCl type)", "series": ["Guests in place of Al at the Σ3 (111)[1-10] symmetric tilt boundary of RhAl (CsCl type), in which the guest changes", "Cl in place of Al at the grain boundaries of RhAl (CsCl type), in which the boundary changes"], "method": "Plane-wave PAW r²SCAN, at a cutoff of 450 eV, with no spin–orbit coupling, zero-point energy or entropy. The periodic cell has 112 sites and one guest for every 0.61 nm² of the boundary, 8.4 Å from its images. Its size is fixed, and its second boundary, whose atoms are held, is 12.4 Å away. The learned potential PET-MAD proposed forms at the boundary from 24 starts. r²SCAN relaxed 5 of those forms, mostly the likeliest to be lowest. The perfect crystal, in a cell of 128 sites, was searched likewise. Throughout, the perfect crystal included, the guest replaces one Al atom. It may prefer another sort of site, which isn't compared here. A guest beside a vacancy wasn't tried, and a large one may lie lower there. Relaxations ran to 0.015 eV/Å, looser than the program's default, on 6 k-points with a Gaussian smearing of 0.25 eV. Each energy is a single point on 39 k-points, at a smearing of 0.15 eV, with a search for lower electronic states, extrapolated to no smearing. In those the program solves a few k-points and interpolates to the rest, which isn't its default, and the search's trials take a coarser mesh. The other cells' meshes are about as dense. The other methods are such single points on r²SCAN's lowest structures, scaled to their own volume of RhAl: PBEsol (390 eV, lengths × 0.9977) and RPBE (390 eV, lengths × 1.0142). Neighbours are an element's atoms up to 1.25 times as far as its nearest. A Bader charge is left out where the program warned that the basins are ill-defined. A segregation energy is a form's energy less that of the guest's lowest form in the perfect crystal, so a negative one means that the boundary binds it. The perfect crystal's lowest form was also relaxed in r²SCAN in a cell of 432 sites. That changes its lowest energy by -0.14 eV in r²SCAN, and the segregation energies count from there. PBEsol and RPBE take r²SCAN's change. Whether the guest would dissolve or precipitate isn't tested.", "known_errors": "In our tests on 6 cases in conducting compounds, twice the area moved the lowest segregation energy by 0.03 eV on average (3% of the mean size, and at most 0.05 eV), and the change in the work of separation by 0.02 eV on average (2% of the mean size, and at most 0.03 eV). Harder searches on other potentials found a form over 0.05 eV lower, in the bulk or at the boundary, in 1 of 20 random cases, and on the faces in 1 of 20. The wider cells were of NiAl, RuAl and TiN, the searches were in those, ZrN and TaN, and neither had a silicide or an antisite. ", "lab_check": "Too few measurements could be compared to pass or fail our segregation energies in conducting compounds. Against the only one, a loosely measured free energy in NiAl, r²SCAN bound the guest too strongly, by 438% of the measured size.", "clean_boundary": {"method": "r²SCAN", "crystal": "CsCl type", "sigma": 3, "disorientation_deg": 60.0, "energy_J_m2": 1.667, "excess_volume_A": 0.4, "work_of_separation_J_m2": 3.26, "roomiest_hole_radius_A": 2.08, "roomiest_hole_radius_in_the_bulk_A": 1.67, "repeat_in_coincidence_cells": 1, "found_by": "A search of 989 trials on interatomic potentials, ranked by the learned PET-MAD, varied the grains' slide, the boundary's number of atoms and its repeat, at the crystal's composition. r²SCAN relaxed the lowest candidates, and this is the lowest of those that ended soundly, or the simplest that ties with it."}, "in_the_perfect_crystal": [{"form": "in place of Al", "r²SCAN": {"site_without_the_guest": {"neighbours": "8 Rh at a mean 2.58 Å and 6 Al at a mean 2.98 Å", "Voronoi_volume_A3": 13.2}, "guest_to_neighbours_A": {"Rh": [2.68, 2.68, 2.68, 2.68, 2.68, 2.68, 2.68, 2.68], "Al": [2.98, 2.98, 2.98, 2.98, 2.98, 2.98]}, "guest_Voronoi_volume_A3": 14.4, "largest_move_of_the_host_A": 0.1, "guest_Bader_charge_e": -0.54}}], "at_the_boundary": [{"form": "in place of Al, 0.9 Å from the plane (the roomiest site)", "such_places_per_nm2": 13.02, "r²SCAN": {"site_without_the_guest": {"neighbours": "4 Al at a mean 2.75 Å and 7 Rh at a mean 2.60 Å", "Voronoi_volume_A3": 13.6}, "guest_off_that_site_A": 0.83, "guest_to_neighbours_A": {"Al": [2.24, 2.59], "Rh": [2.36, 2.46, 2.46, 2.88]}, "guest_Voronoi_volume_A3": 15.6, "largest_move_of_the_host_A": 0.47, "segregation_energy_eV": -1.55}}, {"form": "in place of Al, 1.7 Å from the plane (the tightest site)", "such_places_per_nm2": 13.02, "r²SCAN": {"site_without_the_guest": {"neighbours": "8 Rh at a mean 2.61 Å and 6 Al at a mean 2.93 Å", "Voronoi_volume_A3": 13.3}, "guest_off_that_site_A": 1.14, "guest_to_neighbours_A": {"Al": [2.31, 2.79, 2.79], "Rh": [2.31, 2.36, 2.36, 2.83]}, "guest_Voronoi_volume_A3": 15.1, "largest_move_of_the_host_A": 0.55, "segregation_energy_eV": -0.39}}], "lowest_form": {"segregation_energy_eV": {"r²SCAN": -1.55, "PBEsol": -1.19, "RPBE": -1.18}, "agreement": "The methods agree on the sign. In r²SCAN, PBEsol and RPBE the boundary binds the guest. They span 0.37 eV, or 24% of the largest."}, "cohesion": {"method": "The cell is parted at a weak cut, though not the weakest, by 13 Å of vacuum, with a dipole correction, and relaxed. The change in the work of separation is the guest's energy on the faces less that in its lowest form at the boundary (Rice and Wang's measure), so a positive one strengthens it and a negative one embrittles it. This is ideal brittle parting, with no plasticity, and it matters only as far as the guest gathers there. r²SCAN relaxed 3 of the potential's forms on the faces.", "lab_check": "Too few measurements could be compared to pass or fail our changes to cohesion in conducting compounds. r²SCAN had the right sign for 0 of 2 guests that mechanical tests find to strengthen NiAl's boundaries, or for 2 of 2 with the guest left where the cut finds it. No other compound was checked.", "doubts": ["Some of these results are doubtful; see the notes after them."], "with_the_guest_in_its_lowest_form_on_or_just_under_either_face": {"form": "1.5 Å beyond the outermost plane of a face that ends in Rh, with one Al site left empty on the other face", "r²SCAN": {"site_without_the_guest": {"neighbours": "4 Rh at a mean 2.57 Å and 3 Al at a mean 2.86 Å"}, "guest_to_neighbours_A": {"Al": [2.35], "Rh": [2.6, 2.6]}, "largest_move_of_the_host_A": 0.09, "guest_Bader_charge_e": -0.66, "change_in_work_function_eV": 0.12, "segregation_energy_eV": -5.16}}, "with_the_guest_left_where_that_cut_finds_it": "the same form", "notes_on_the_results": {"doubts": ["So its faces are metastable, and the value of a guest that disturbs them is unsure by up to about 0.3 eV."]}}, "structure": {"about": "The lowest form at the boundary, relaxed in r²SCAN, in Å, from the guest outwards. The boundary is normal to z.", "cell": [[8.425, 0.0, 0.0], [4.212, 7.296, 0.0], [0.0, 0.0, 24.867]], "atoms": "Cl 0.00 0.00 0.00; Al -0.81 0.46 2.04; Rh 1.73 -1.00 1.26; Rh 1.43 1.66 -1.10; Rh -0.73 -2.08 -1.10; Al 1.48 -0.86 -1.95; Rh -0.68 0.39 -2.77; Rh -0.72 3.03 1.02; Rh -2.99 -0.90 1.02; Al -0.71 2.81 -1.75; Rh -2.81 1.62 -0.98; Al -2.80 -0.80 -1.74; Al 3.52 0.40 -0.27; Al 1.41 -3.27 -0.27; Rh 1.41 1.57 2.90; Rh -0.67 -2.02 2.90; Al 1.43 -0.83 3.74; Al 1.42 1.61 -3.58; Al -0.69 -2.05 -3.58; Al 3.56 0.40 2.20; Al 1.43 -3.30 2.21; Al -2.81 -3.25 -0.27; Rh -2.79 1.60 2.90; Rh 3.54 0.38 -2.76; Rh 1.43 -3.26 -2.76; Rh 3.52 2.83 0.98; Rh -0.69 0.39 4.61; Al -0.67 2.81 3.68; Al -2.78 -0.84 3.68; Al -2.78 1.60 -3.52; Rh 1.43 -0.83 -4.47; Al -2.77 -3.27 2.19; Al 3.54 2.81 -1.76; Rh -2.80 -3.25 -2.76; Rh -0.69 2.83 -4.44; Rh -2.80 -0.83 -4.44; Al -0.69 0.39 -5.26; Rh -4.92 -2.03 -1.02; Al 3.51 2.83 3.67; Al 1.43 1.60 5.44; Al -0.68 -2.05 5.44; Rh 3.54 0.39 4.66; Rh 1.42 -3.28 4.66; Rh -4.86 -2.07 2.99; Al -2.78 1.60 5.45; Rh 3.53 2.82 -4.43; Rh -2.78 -3.27 4.66; Al 3.54 0.39 -5.29; Al 1.43 -3.27 -5.29; Al -4.88 -2.05 -3.56; Rh 1.42 1.60 -6.15; Rh -0.68 -2.04 -6.15; Rh 1.42 -0.83 6.33; Al -2.79 -3.26 -5.28; Rh -2.78 1.60 -6.14; Rh -0.68 2.81 6.33; Rh -2.78 -0.83 6.33; Al -0.68 0.39 7.16; Al 1.43 -0.83 -7.03; Al -0.68 2.82 -7.01; Al -2.79 -0.83 -7.01; Al -4.89 -2.05 5.47; Rh 3.53 2.82 6.33; Rh -0.68 0.39 -7.82; Al 3.53 0.39 7.18; Al 1.42 -3.27 7.18; Rh -4.89 -2.04 -6.16; Rh 1.42 1.60 8.03; Rh -0.68 -2.04 8.03; Al 3.53 2.82 -7.01; Al -2.78 -3.26 7.18; Rh 3.53 0.39 -7.82; Rh 1.42 -3.26 -7.82; Rh -2.78 1.60 8.04; Rh -2.79 -3.26 -7.82; Al 1.42 1.61 -8.78; Al -0.68 -2.04 -8.78; Al 1.42 -0.83 8.91; Al -2.79 1.60 -8.78; Al -0.68 2.82 8.91; Al -2.78 -0.83 8.91; Rh -4.89 -2.05 8.04; Rh 1.43 -0.83 -9.55; Rh -0.68 0.39 9.71; Rh -0.68 2.82 -9.55; Rh -2.79 -0.83 -9.55; Al 3.53 2.82 8.91; Al -4.89 -2.04 -8.78; Al -0.68 0.39 -10.27; Rh 3.53 0.39 9.71; Rh 1.43 -3.26 9.71; Rh 3.53 2.82 -9.55; Rh -2.79 -3.26 9.71; Al 3.53 0.39 -10.27; Al 1.43 -3.26 -10.27; Al 1.43 1.60 10.67; Al -0.68 -2.04 10.67; Al -2.79 -3.26 -10.27; Al -2.79 1.60 10.67; Rh 1.43 -0.83 11.44; Rh 1.43 1.60 -11.49; Rh -0.68 -2.04 -11.49; Rh -0.68 2.82 11.44; Rh -2.79 -0.83 11.44; Al -4.89 -2.04 10.68; Rh -2.79 1.60 -11.49; Al -0.68 0.39 12.16; Rh 3.53 2.82 11.44; Rh -4.89 -2.04 -11.49; Al 3.53 0.39 12.16; Al 1.43 -3.26 12.16; Al -2.79 -3.26 12.16"}, "run_times": ["relaxations with the learned potential PET-MAD, which propose the guest's sites, 3 runs (112 to 128 atoms): 60 to 150 s each on 16 vCPUs (AMD EPYC).", "r²SCAN relaxation, 19 runs (112 to 128 atoms): 104 to 315 s each on 8 vCPUs (AMD EPYC, Intel Xeon).", "r²SCAN single point, with a search for lower electronic states, in the DFT code, 4 runs (128 to 432 atoms): 32 to 126 s each on one H100.", "r²SCAN single point, with a search for lower electronic states, in the DFT code, 2 runs (128 atoms): 207 to 319 s each on 16 vCPUs (AMD EPYC).", "PBEsol stresses of the perfect crystal, for its lattice, in the DFT code (2 atoms): 10 s on 16 vCPUs (AMD EPYC).", "PBEsol single point, with a search for lower electronic states, in the DFT code (128 atoms): 89 s on 16 vCPUs (Intel Xeon).", "PBEsol single point, with a search for lower electronic states, in the DFT code, 3 runs (112 to 128 atoms): 20 to 21 s each on one H200.", "RPBE stresses of the perfect crystal, for its lattice, in the DFT code (2 atoms): 8 s on 16 vCPUs (AMD EPYC).", "RPBE single point, with a search for lower electronic states, in the DFT code (128 atoms): 90 s on 16 vCPUs (AMD EPYC).", "RPBE single point, with a search for lower electronic states, in the DFT code, 3 runs (112 to 128 atoms): 20 to 22 s each on one H200.", "r²SCAN single point, with a search for lower electronic states, in the DFT code, 3 runs (112 atoms): 643 to 792 s each on 8 vCPUs (AMD EPYC, Intel Xeon).", "PBEsol single point, with a search for lower electronic states, in the DFT code, 2 runs (112 atoms): 296 to 346 s each on 8 vCPUs (AMD EPYC).", "RPBE single point, with a search for lower electronic states, in the DFT code, 2 runs (112 atoms): 347 to 420 s each on 8 vCPUs (AMD EPYC, Intel Xeon).", "r²SCAN single point, with a search for lower electronic states, in the DFT code, 2 runs (112 atoms): 42 to 47 s each on one H200.", "r²SCAN relaxation (432 atoms): 15 s on one H100."]}